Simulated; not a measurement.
{"formula": "NiCoP2S6", "space_group": "C2", "property": "one free layer's structure and bands, and the energy to peel it off the crystal", "method": {"name": "r²SCAN+rVV10, with HSE06 for the gap that is marked so", "program": "dft", "known_error": "Layers with moments or a Hubbard U are all but untested against measurement, and in our tests of r²SCAN+rVV10 on others its exfoliation energies lay within the wide scatter of measurements for three crystals and 35% under the one measurement for a fourth, the gaps of 11 monolayers were on average a fifth narrower than tunnelling spectra give on a substrate (which itself narrows them), and the ionisation energies of three dichalcogenides were within 0.15 eV of the usual values on a substrate, so that with the narrow gaps their affinities came out 0.4 to 0.6 eV too large, while wide-gap BN's ionisation energy was 1.5 eV too small. Those tests were all without HSE06."}, "notes": ["The gap is called direct or indirect in the zone of the layer's magnetic cell.", "X lies along the layer's a, and Y along its b.", "The layer's values leave out spin–orbit coupling.", "The free layer keeps the order of spins that it has within the crystal, and no other was tried.", "The layer was relaxed with about 14 Å of vacuum between its images, keeping its symmetry, and wasn't tested for distortions or unstable vibrations. Its cell is converged to about 0.3% by its stress, with any steps made between relaxations in fixed cells.", "The space group and the ground state are the bulk crystal's, as are the sizes of the errors in the later notes, though their warnings about the method hold for the layer too.", "The remaining notes are on the crystal's structure and ground state.", "Without a U, the gap in r²SCAN+rVV10 of a compound with moments on an open d shell can be several times too narrow.", "r²SCAN+rVV10 can choose the wrong magnetic order, or give one to a crystal that really has none."], "caution": "Some of these results are doubtful; see the notes after them.", "values": {"exfoliation_energy_meV_per_Å2": 18.3, "exfoliation_energy_meV_per_atom": 54, "layer_band_gap_eV": 1.13, "layer_gap_is_direct": null, "layer_least_direct_gap_eV": 1.15, "layer_least_direct_gap_at": "a point 0.5 of the way from Γ to X", "layer_band_gap_hse06_eV": 2.96, "layer_ionisation_energy_eV": 6.12, "layer_electron_affinity_eV": 4.99, "layer_magnetic_order": "antiferromagnetic", "layer_thickness_between_outermost_nuclei_Å": 3.07, "layer_strain_when_freed_percent": 0.0, "layer_spacing_in_the_crystal_Å": 6.33, "shortest_contact_between_layers_Å": 3.72}, "structure": {"free_layer": {"layer_group_in_its_standard_setting": "p312", "cell": {"a": 5.844, "b": 10.13, "gamma": 90.0}, "columns": ["element", "x", "y", "height_Å", "moment_within_its_sphere_μB"], "atoms": [["Ni", 0.0, 0.0, 0.0, -1.4], ["Ni", 0.5, 0.5, 0.0, 1.4], ["Co", 0.0, 0.6675, 0.0, 2.44], ["Co", 0.5, 0.1675, 0.0, -2.44], ["P", 0.0002, 0.3337, -1.082, 0.0], ["P", 0.5002, 0.8337, -1.082, 0.0], ["P", 0.4998, 0.8337, 1.082, 0.0], ["P", 0.9998, 0.3337, 1.082, 0.0], ["S", 0.1605, 0.8364, -1.533, -0.01], ["S", 0.6605, 0.3364, -1.533, 0.01], ["S", 0.1661, 0.1627, -1.531, -0.07], ["S", 0.1739, 0.5022, -1.531, 0.07], ["S", 0.6661, 0.6627, -1.531, 0.07], ["S", 0.6739, 0.0022, -1.531, -0.07], ["S", 0.3261, 0.0022, 1.531, -0.07], ["S", 0.3339, 0.6627, 1.531, 0.07], ["S", 0.8261, 0.5022, 1.531, 0.07], ["S", 0.8339, 0.1627, 1.531, -0.07], ["S", 0.3395, 0.3364, 1.533, 0.01], ["S", 0.8395, 0.8364, 1.533, -0.01]], "relaxed_in": "r²SCAN+rVV10"}, "bulk_crystal": {"cell": {"a": 5.844, "b": 10.13, "c": 6.621, "beta": 107.02}, "sites": [["Ni", "2a", 0, 0, 0], ["Co", "2a", 0, 0.3334, 0], ["P", "4c", 0.0579, 0.6665, 0.1712], ["S", "4c", 0.2405, 0.164, 0.2414], ["S", "4c", 0.2544, 0.4977, 0.241], ["S", "4c", 0.253, 0.3378, 0.7584]], "relaxed_in": "r²SCAN+rVV10", "starting_structure": "a calculated one from the Alexandria database"}}, "ground_state": {"method": "r²SCAN+rVV10", "program": "dft", "energy_above_hull_meV_per_atom": 26, "magnetic_order": "antiferromagnetic"}, "notes_on_the_results": {"notes": ["The layer's gap comes out indirect, with its valence top at a point 0.4 of the way from Γ to X and its conduction bottom at S, but by under 0.1 eV, too little for the method to settle.", "In HSE06, by the DFT code, at the same positions and without spin–orbit coupling, the layer's gap is 2.96 eV. The crystal's gap in HSE06 is 2.87 eV.", "The cell given is the layer's magnetic one, with 2 times the area of its chemical cell.", "The shortest contact between the crystal's layers is P–S, which may be partly a chemical bond, unlike those in the van der Waals crystals of our tests."]}, "run_times": {"this_property": ["r²SCAN+rVV10 single point, 9 runs (20 atoms, spin-polarised): from 14 s to 24 s (both of those: 60 k-points) on 16 vCPUs (AMD EPYC), summing to 2.8 min.", "r²SCAN+rVV10 relaxation in a fixed cell, 3 runs (20 atoms, 12 k-points, spin-polarised, cell with vacuum): from 26 s (6 steps) to 28 s (5 steps) on 16 vCPUs (AMD EPYC), summing to 81 s.", "r²SCAN+rVV10 single point with band energies, 3 runs (20 atoms, 12 k-points, spin-polarised, cell with vacuum): from 40 s (bands at 24 k-points) to 62 s (bands at 33 k-points) on 16 vCPUs (AMD EPYC), summing to 2.7 min.", "HSE06 single point with band energies (20 atoms, 6 k-points, bands at 4 k-points, spin-polarised, cell with vacuum): 99 s on 32 vCPUs (AMD EPYC).", "HSE06 single point with band energies (20 atoms, 18 k-points, bands at 2 k-points, spin-polarised): 38 s on 16 vCPUs (AMD EPYC).", "Together these used 2.9 vCPU-hours."]}}